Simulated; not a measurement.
{"formula": "In2Sn3S7", "space_group": "P2_1/m", "property": "Seebeck coefficient against doping and temperature", "of": {"carriers": "electrons"}, "method": {"name": "Boltzmann equation at a constant relaxation time, on HSE06's bands with spin–orbit coupling, as our own script fitted them to its levels and r²SCAN's", "program": "The DFT code and BoltzTraP2 26.3.1", "known_error": "In our tests on 16 doped crystals with gaps under 1 eV in r²SCAN, it missed 66 measured coefficients by 20 μV/K in the median, and nine in ten by under 70. Our checks add no k-points between the lines that a note describes, so a value can occasionally be off by several times what they show, above all where many bands cross near an edge, as in a supercell."}, "notes": ["Each mass is that of one parabolic band with as many electrons and the same conductivity or Seebeck coefficient. Those are of the electrons alone, and count the undoped crystal's own among them.", "The values without an axis are for grains of all orientations side by side. In so low a symmetry the axes are the conductivity's principal ones, which are found anew at each doping and temperature.", "While one sign of carrier conducts, the coefficient depends on how the relaxation time changes with energy, and not on its length. The second set of values has scattering in proportion to the density of states, which in doped crystals missed measurements by more, nearly always falling short, and sometimes had the wrong sign.", "The highest power factor is sought among the dopings of 10¹⁷ to 10²¹ per cm³ that give the coefficient the carriers' own sign, and leave the Fermi level within 0.5 eV of the gap.", "Doping only moves the Fermi level in the static crystal's bands, which is crude at 10²¹ per cm³. Phonon drag and polarons are left out, and whether the crystal can be so doped or so heated isn't calculated."], "caution": "Some of these results are doubtful; see the notes after them.", "values": {"net_doping_per_cm3": [1e+18, 1e+19, 1e+20, 1e+21], "seebeck_coefficient_microvolt_per_K": {"300 K": [-514, -320, -149, -45], "600 K": [-623, -426, -236, -79], "900 K": [-574, -477, -283, -102]}, "seebeck_coefficient_with_scattering_by_density_of_states_microvolt_per_K": {"300 K": [-427, -235, -80, -19], "600 K": [-540, -343, -158, -49], "900 K": [-471, -409, -219, -73]}, "seebeck_coefficient_by_axis_microvolt_per_K": {"best conducting": {"300 K": [-510, -317, -155, -65], "600 K": [-641, -444, -256, -99], "900 K": [-582, -497, -303, -118]}, "second": {"300 K": [-514, -319, -142, -10], "600 K": [-602, -404, -210, -38], "900 K": [-604, -446, -250, -63]}, "third": {"300 K": [-528, -331, -148, -19], "600 K": [-612, -415, -221, -57], "900 K": [-495, -460, -266, -88]}}, "conductivity_over_relaxation_time_1e18_per_ohm_m_s": {"300 K": [0.047, 0.47, 4.3, 23], "600 K": [0.034, 0.34, 3.2, 21], "900 K": [0.031, 0.26, 2.5, 18]}, "conductivity_over_relaxation_time_by_axis_1e18_per_ohm_m_s": {"best conducting": {"300 K": [0.068, 0.67, 6.0, 42], "600 K": [0.052, 0.52, 5.0, 39], "900 K": [0.051, 0.44, 4.3, 36]}, "second": {"300 K": [0.05, 0.5, 4.6, 17], "600 K": [0.033, 0.33, 3.0, 14], "900 K": [0.025, 0.22, 2.1, 12]}, "third": {"300 K": [0.024, 0.24, 2.3, 9.8], "600 K": [0.018, 0.17, 1.6, 8.5], "900 K": [0.015, 0.12, 1.2, 7.5]}}, "undoped_seebeck_coefficient_microvolt_per_K": {"600 K": -165, "900 K": -95}, "undoped_seebeck_coefficient_with_scattering_by_density_of_states_microvolt_per_K": {"600 K": -30, "900 K": 71}, "undoped_seebeck_coefficient_by_axis_microvolt_per_K": {"best conducting": {"600 K": -142, "900 K": -59}, "second": {"600 K": 90, "900 K": 27}, "third": {"600 K": -587, "900 K": -391}}, "undoped_conductivity_over_relaxation_time_1e18_per_ohm_m_s": {"600 K": 0.00034, "900 K": 0.015}, "undoped_conductivity_over_relaxation_time_by_axis_1e18_per_ohm_m_s": {"best conducting": {"600 K": 0.00053, "900 K": 0.026}, "second": {"600 K": 0.00029, "900 K": 0.011}, "third": {"600 K": 0.00021, "900 K": 0.0078}}, "undoped_carriers_of_each_sign_per_cm3": {"600 K": 5600000000000000.0, "900 K": 3.1e+17}, "fermi_level_above_the_conduction_band_bottom_eV": {"300 K": [-0.08, -0.02, 0.06, 0.2], "600 K": [-0.24, -0.12, 0.0, 0.18], "900 K": [-0.42, -0.25, -0.07, 0.17]}, "conductivity_mass_in_electron_masses": {"300 K": [0.59, 0.6, 0.65, 1.2], "600 K": [0.82, 0.82, 0.88, 1.4], "900 K": [1.1, 1.1, 1.1, 1.5]}, "seebeck_mass_in_electron_masses": {"300 K": [1.2, 1.2, 1.3, 1.5], "600 K": [1.4, 1.4, 1.4, 1.4], "900 K": [1.4, 1.4, 1.4, 1.2]}, "highest_power_factor_over_relaxation_time_1e10_W_per_m_K2_s": {"300 K": 9.6, "600 K": 21, "900 K": 26}, "doping_at_that_power_factor_per_cm3": {"300 K": 1e+20, "600 K": 3e+20, "900 K": 4e+20}, "seebeck_coefficient_at_that_power_factor_microvolt_per_K": {"300 K": -137, "600 K": -165, "900 K": -181}, "gap_of_these_bands_eV": 1.02}, "structure": {"cell": {"a": 11.529, "b": 3.791, "c": 13.237, "beta": 105.67}, "sites": [["In", "2e", 0.0193, 0.25, 0.1247], ["In", "2e", 0.9717, 0.25, 0.6095], ["Sn", "2e", 0.302, 0.25, -0.0152], ["Sn", "2e", 0.3414, 0.25, 0.7202], ["Sn", "2e", 0.3894, 0.25, 0.389], ["S", "2e", 0.1053, 0.25, 0.8191], ["S", "2e", 0.1555, 0.25, 0.3275], ["S", "2e", 0.5892, 0.25, 0.734], ["S", "2e", 0.6037, 0.25, 0.1266], ["S", "2e", 0.6195, 0.25, 0.475], ["S", "2e", 0.8603, 0.25, 0.9394], ["S", "2e", 0.8833, 0.25, 0.4104]], "relaxed_in": "r²SCAN", "starting_structure": "a calculated one from the Materials Project"}, "ground_state": {"method": "r²SCAN", "program": "dft", "energy_above_hull_meV_per_atom": 41, "magnetic_order": "none"}, "notes_on_the_results": {"notes": ["The bands are r²SCAN's, corrected by a fit to HSE06's own levels at 36 k-points. Near the edges the fit misses a point that is left out of it by about 4 meV, on average.", "The bands have a gap of 1.02 eV, against a gap of 0.69 eV in r²SCAN with spin–orbit coupling.", "The sums count the calculated bands' states within 1.2 eV of the band edges, with BoltzTraP2's limit on the Fermi function's argument (fd._FD_XMAX) set to 60. For the second set, our script finds the mean squared velocity at each energy in bins of 0.005 meV, on up to eight randomly shifted k-meshes.", "BoltzTraP2 interpolated the bands from 1,904 k-points that symmetry leaves distinct, and misses further points near the edges by about 1 meV. The crystal's lattice planes lie up to 12.7 Å apart, so each k-point near a band edge was put on a line of 16 across the zone, at right angles to those planes. As a check, the sums were repeated with lines of half as many, and with a Fourier series that is smoother from one line to the next, each time with other random shifts. That changes the given tables of Seebeck coefficients and conductivities by 4% or less, with a coefficient's size taken as at least 86 μV/K and at most 500.", "The undoped crystal's own electrons and holes change the coefficient by 10 μV/K or more up to 10¹⁸ per cm³ at 900 K, and the second set's often at heavier doping and lower temperature too. Those values hang on the gap, and on giving electrons and holes the same relaxation time.", "The undoped values hang on the gap, and the coefficient above all on the assumption that electrons and holes have the same relaxation time. At 900 K the two sets disagree even in its sign, so the bands alone don't settle it. At 600 K they hold only for a perfect crystal, since a real one's defects can outnumber so few carriers. At 300 K so few carriers cross the gap that they aren't given.", "The remaining notes are on the crystal's structure and ground state.", "At its size, the gap in r²SCAN is typically 20 to 40% too narrow, by our tests, and can be under half the real one."]}, "run_times": {"this_property": ["r²SCAN+SOC single point with band energies, 7 runs (24 atoms, 42 k-points): from 23 s (bands at 6 k-points) to 91 s (bands at 58 k-points) on 16 vCPUs (AMD EPYC), summing to 7.6 min.", "Gaussian-process model of a hybrid's correction to the bands, 3 runs: 1 to 2 s each on 4 vCPUs (AMD EPYC), summing to 4 s.", "HSE06+SOC single point with band energies, 5 runs (24 atoms, 15 k-points, bands at 6 k-points, light settings): 1.9 to 2.3 min each on 32 vCPUs (AMD EPYC), summing to 10 min.", "r²SCAN+SOC single point with band energies, 24 runs (24 atoms, 42 k-points): from 73 s to 8.0 min (both of those: bands at 69 k-points) on 16 vCPUs (Intel Xeon), summing to 58 min.", "BoltzTraP2, band interpolation and Boltzmann transport, 3 runs (24 atoms, 11 bands): from 15 s (960 irreducible k-points) to 36 s (1,904 irreducible k-points) on 4 vCPUs (AMD EPYC), summing to 82 s.", "Together these used 23 vCPU-hours."]}}